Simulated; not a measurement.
{"formula": "Cu2NiIrO6", "space_group": "P1", "property": "Bader charges", "method": {"name": "r²SCAN+U (U = 3 eV on Cu and 2.4 eV on Ni), with Bader's analysis of the density", "program": "our DFT code", "known_error": "In our tests on over 100 crystals, our DFT code's and VASP's mean charges of an element differed by 0.01 e in the median, and by about 0.3 e at most, in perchlorates, where our DFT code's match a calculation with all the electrons."}, "notes": ["Sites are numbered by element in the order of the structure's list, and are given only where an element's atoms differ by 0.05 e or more.", "A Bader charge is not an oxidation state: in a salt it's usually smaller, and in an alloy it also counts how the atoms share the space.", "Our own script averages the atoms' charges, and gives any maximum of the density on a bond between two like atoms of a non-metal or metalloid to those atoms.", "The values leave out spin–orbit coupling.", "The remaining notes are on the crystal's structure and ground state.", "The ground state's two gaps alone don't show whether spin–orbit coupling has inverted the bands.", "With spin–orbit coupling a gap in r²SCAN+U is usually too narrow, unless the bands are inverted, so it needn't be nearer the real one than the gap without.", "The magnetic orders were compared without spin–orbit coupling, which is strong on Ir, and can change which is lowest.", "r²SCAN+U can choose the wrong magnetic order, or give one to a crystal that really has none.", "Where Cu is beyond divalent, the gap and the moments can be false: r²SCAN with a U gave both to LaCuO₃, whose films are paramagnetic metals (Wang et al., arXiv:2504.07369, 2025).", "With a U, an order of the d orbitals can distort a crystal far more than it really does."], "caution": "The crystal's structure or ground state is in some doubt; see the notes after the results.", "structure": {"cell": {"a": 5.013, "b": 5.122, "c": 5.355, "alpha": 63.68, "beta": 62.19, "gamma": 61.14}, "sites": [["Cu", "1a", 0, 0, 0], ["Cu", "1a", 0.4943, 0.5117, 0.4845], ["Ni", "1a", 0.6987, 0.7095, 0.8732], ["Ir", "1a", 0.1964, 0.2046, 0.3939], ["O", "1a", 0.0864, 0.8332, 0.6733], ["O", "1a", 0.3138, 0.572, 0.1966], ["O", "1a", 0.3931, 0.1034, 0.6814], ["O", "1a", 0.5822, 0.95, 0.1698], ["O", "1a", 0.7948, 0.4421, 0.6441], ["O", "1a", 0.9411, 0.3017, 0.1676]], "relaxed_in": "r²SCAN+U (U = 3 eV on Cu and 2.4 eV on Ni)", "starting_structure": "a calculated one from the Alexandria database"}, "values": {"mean_charges_e": {"Cu": 1.26, "Ni": 1.4, "Ir": 2.19, "O": -1.02}, "charges_of_unlike_sites_e": {"O1": -1.04, "O2": -1.02, "O3": -1.02, "O4": -1.0, "O5": -1.04, "O6": -0.98}, "mean_basin_volumes_Å3": {"Cu": 8.8, "Ni": 8.7, "Ir": 10.7, "O": 10.9}}, "ground_state": {"method": "r²SCAN+U", "program": "our DFT code", "energy_above_hull_meV_per_atom": 104, "magnetic_order": "antiferromagnetic"}, "notes_on_the_results": {"notes": ["The remaining notes are on the crystal's structure and ground state.", "The crystal's relaxation began in space group R3 with 10 atoms in the primitive cell, and didn't keep that symmetry.", "The crystal has moments on Ir, which has no U, and in our tests on such compounds so narrow a gap in r²SCAN+U was typically a seventh of HSE06's."]}, "run_times": {"this_property": ["Our DFT code, r²SCAN+U single point with Bader charges (20 atoms, 500 k-points, spin-polarised): 4.6 min on 16 vCPUs (AMD EPYC)."]}}